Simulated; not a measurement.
{"formula": "La2ZrCu", "space_group": "Cmmm", "property": "Bader charges", "method": {"name": "r²SCAN, with Bader's analysis of the density", "program": "our DFT code", "known_error": "In our tests on over 100 crystals, our DFT code's and VASP's mean charges of an element differed by 0.01 e in the median, and by about 0.3 e at most, in perchlorates, where our DFT code's match a calculation with all the electrons."}, "notes": ["Sites are numbered by element in the order of the structure's list, and are given only where an element's atoms differ by 0.05 e or more.", "A Bader charge is not an oxidation state: in a salt it's usually smaller, and in an alloy it also counts how the atoms share the space.", "Our own script averages the atoms' charges, and gives any maximum of the density on a bond between two like atoms of a non-metal or metalloid to those atoms.", "Electrons between the atoms, as in an electride, count as an atom's unless the density has a maximum there."], "caution": "The crystal's structure or ground state is in some doubt; see the notes after the results.", "structure": {"cell": {"a": 6.423, "b": 19.223, "c": 3.567}, "sites": [["La", "4i", 0, 0.1894, 0], ["La", "4j", 0, 0.3657, 0.5], ["Zr", "4g", 0.2568, 0, 0], ["Cu", "4j", 0, 0.067, 0.5]], "relaxed_in": "r²SCAN", "starting_structure": "a calculated one from the Alexandria database"}, "values": {"mean_charges_e": {"La": 0.42, "Zr": 0.58, "Cu": -1.42}, "charges_of_unlike_sites_e": {"La1": 0.45, "La2": 0.39}, "mean_basin_volumes_Å3": {"La": 32.8, "Zr": 22.4, "Cu": 22.1}}, "ground_state": {"method": "r²SCAN", "program": "our DFT code", "energy_above_hull_meV_per_atom": 84, "magnetic_order": "antiferromagnetic"}, "notes_on_the_results": {"notes": ["The remaining notes are on the crystal's structure and ground state.", "DFT often gives a metal weak moments that the real one lacks, so this one's may not be real.", "In its magnetic order, a distortion strains the crystal by up to 0.5% and shifts atoms by up to 0.01 Å, which is averaged out in the structure that is given."]}, "run_times": {"this_property": ["Our DFT code, r²SCAN single point with Bader charges (16 atoms, 240 k-points, spin-polarised): 8.8 min on 16 vCPUs (AMD EPYC)."]}}